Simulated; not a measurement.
{"formula": "Rb4Ce3PrS8", "space_group": "R-3m", "property": "magnetic ground state among collinear orders", "method": {"name": "r²SCAN+rVV10", "program": "our DFT code", "known_error": "On compounds of Ce, Yb and the actinides in our tests, it told rightly whether a magnet has a net moment or is an antiferromagnet in 29 of 41, and gave moments to 30 of 43 that have no magnetic order. Its competing phases and elements may have used any of our builds. Put on one zero, their energies agreed within 0.13 meV per atom in nine of ten, but about one magnetic run in fifty ended in another state."}, "notes": ["The moments are spins alone, and a site's is that within a sphere whose radius is about 0.4 of its atom's shortest bond.", "Pr is calculated as trivalent, with its 4f electrons held in the core, so their moment and levels are left out. Its PAW file is pslibrary's, regenerated with an added f projector that was set by agreement with VASP.", "r²SCAN leaves the 4f electron of trivalent Ce at the Fermi level, which can make an insulator a metal. A partly filled 4f shell has several states in r²SCAN, and a calculation can end in one that is up to 0.1 eV per atom above the lowest.", "Beside the open 4f shell of trivalent Ce, Eu or Yb, the gap in r²SCAN+rVV10 usually opens at the 4f levels, and was 4 to 8 times too narrow in our tests on five oxides.", "The moment on Ce is the spin alone, without the orbital moment, which opposes the spin and is usually larger."], "caution": "Some of these results are doubtful; see the notes after them.", "structure": {"cell": {"a": 8.482, "c": 22.825}, "sites": [["Rb", "3a", 0, 0, 0], ["Rb", "9e", 0.5, 0, 0], ["Ce", "9d", 0.5, 0, 0.5], ["Pr", "3b", 0, 0, 0.5], ["S", "6c", 0, 0, 0.2329], ["S", "18h", 0.1666, 0.8334, 0.0999]], "relaxed_in": "r²SCAN+rVV10", "starting_structure": "a calculated one from the Alexandria database"}, "values": {"magnetic_order_without_the_4f_moments_of_Pr": "ferrimagnetic", "kind_of_order_is_decided_in_this_method": false, "net_moment_without_the_4f_moments_of_Pr_μB_per_formula_unit": 1.0, "magnetisation_without_the_4f_moments_of_Pr_T": 0.025, "site_moments_without_the_4f_moments_of_Pr_μB": {"Ce": [0.99, -0.99]}, "list_of_orders": [{"order": "the ground state's order (spins opposed in 2/3 of the Ce–Ce pairs at 4.24 Å, 2/3 at 7.35 Å and 2/3 at 7.99 Å)", "energy_meV_per_magnetic_atom": -74}, {"order": "spins opposed in 2/3 of the Ce–Ce pairs at 4.24 Å, 1/3 at 7.35 Å and 1/3 at 7.99 Å", "energy_meV_per_magnetic_atom": -74}, {"order": "spins opposed in none of the Ce–Ce pairs at 4.24 Å, none at 7.35 Å and all at 7.99 Å", "energy_meV_per_magnetic_atom": 0.0}, {"order": "parallel spins", "energy_meV_per_magnetic_atom": 0}]}, "ground_state": {"method": "r²SCAN+rVV10", "program": "our DFT code", "energy_above_hull_meV_per_atom": 0}, "notes_on_the_results": {"notes": ["By their coarse meshes of k-points, the list's energies can be several meV off.", "The magnetic order is undecided, since the lowest states are too close to rank with confidence. One of them has opposed spins and no net moment, and the values are for another. Spins are opposed in 2/3 of the Ce–Ce pairs at 4.24 Å.", "This is the lowest state found from five collinear starts. The list's distances and energies, per Ce, are from rougher runs with fewer k-points, on the structure relaxed from parallel spins. With the full k-points, and relaxed only where that promised a gain, this state lies 74 meV per Ce below parallel spins. Relaxing this order promised next to no gain, so its structure is the one to which the parallel start relaxed. The list leaves out the state without moments, which lies at +550.", "In our runs on such 4f spins, the parallel order and the best opposed one mostly lie within a few meV, so a difference this large probably comes from another filling of the 4f orbitals. So the order is in doubt."]}}